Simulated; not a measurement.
{"title": "As in place of P, by its depth in H-covered InP(001)-2×2", "sort": "surface segregation", "process": "epitaxy on InP from the vapour, or its doping, pretreatment or contamination", "equation": "As (deep) + P (shallow) → As (shallow) + P (deep)", "surface": "H-covered InP(001)-2×2: rows of P dimers. One atom of each dimer bears H.", "series": [{"series": "surface segregation, as the dopant changes (its sublattice: anion sites; crystal: InP; face: (001)-2×2; cover: H)", "what_changes": "the dopant", "here": "As"}, {"series": "surface segregation, as the crystal changes (dopant: As; its sublattice: anion sites; face: (001)-2×2; cover: H)", "what_changes": "the crystal", "here": "InP"}], "method": {"slab": "The slab has 15 atomic layers, and was built at the bulk's r²SCAN+rVV10 lattice constants. Its lowest two layers are held, as is the underside's ending of H on three dangling bonds in four. The top's reconstruction and cover were chosen, and weren't tested against others. The dopant was relaxed from the lattice's sites. No other form, such as an interstitial, was searched for. For this record DFT relaxed all but the 28 held atoms of the slab's 136 (In₅₆AsP₆₃H₁₆), in a periodic cell of 11.77 by 11.77 Å at 90° (1.39 nm²) that is 35 Å high.", "dft": "Plane-wave PAW DFT in our DFT code, with a cutoff of 510 eV (around which the plane waves fade out), a 2×2 mesh of k-points shifted from Γ by 0.5 and 0.5 of a step, Gaussian smearing of 0.02 eV and a dipole correction. Structures were converged on r²SCAN+rVV10's own forces, to 0.03 eV/Å unless a doubt says otherwise, by our optimiser, in which a learned potential only chooses the next point. Each energy is then a single point with a search for lower electronic states, magnetic ones included. The values in HSE06-D3(BJ), rev-vdW-DF2, RPBE and ωB97M-V are such single points on r²SCAN+rVV10's structures, and not those methods' own minima or saddles. RPBE has no dispersion term, so can put a state that dispersion binds, as it does a large adsorbed molecule, far too high.", "search": "Each slab was relaxed by DFT from the built lattice, with no search for rebuilt forms, so a lower form may exist."}, "known_errors": ["This sort of step missed our check against measurements. Against 6 measured segregation enthalpies on Si(001) and Ge(001), r²SCAN+rVV10 was off by 0.29 eV on average (53% of their mean size), and too low in 4. On the same structures the error was 0.30 eV (53%) in HSE06-D3(BJ), 0.26 eV (47%) in rev-vdW-DF2, 0.28 eV (51%) in RPBE. Of 9 differences over 0.3 eV between those cases, r²SCAN+rVV10 had the right sign in 8, and was off by 0.39 eV (72%) on average. The references are all one laboratory's, from growth that may not have reached equilibrium, and no compound was checked.", "On our structures, mostly of non-metals, VASP's single points repeated 133 of r²SCAN+rVV10's barriers to 0.008 eV on average (1% of their mean size), and 159 reaction energies to 0.012 eV (1%). A finer k-mesh moved such values by under 0.01 eV on average (under 1%), and by 0.17 eV at most.", "Segregation energies can depend more on the k-mesh than that average, where the dopant gives a carrier. A dopant can also give its carrier to the surface's own states, and its energy then needn't have levelled off by the deep reference's layer.", "Energies are electronic ones, extrapolated to no smearing, with no zero-point, thermal or entropy terms and no spin–orbit coupling. They hold for this slab and coverage, and the slab's size wasn't varied for this case."], "values": [{"quantity": "segregation energy to the top atomic layer (a covered site)", "definition": "The neutral slab's energy with the As atom there, less that with it in the ninth atomic layer, so it's negative where the shallower site is favoured. There is one As atom to 139 Å² of the face, so neither state is the dilute bulk's. Where a layer has several such sites, the lowest counts. In a covered site the As atom starts bonded to that site's H.", "eV": {"r²SCAN+rVV10": 0.22, "HSE06-D3(BJ)": 0.23, "rev-vdW-DF2": 0.2, "RPBE": 0.19, "ωB97M-V": 0.21}, "agreement": "The slab's 4 methods with dispersion agree on the sign, and span 0.03 eV, or 14% of r²SCAN+rVV10's value. RPBE, without dispersion, has the same sign as r²SCAN+rVV10."}, {"quantity": "segregation energy to the top atomic layer (a threefold site next to one anion)", "definition": "As for the value before, at this site.", "eV": {"r²SCAN+rVV10": -0.18, "HSE06-D3(BJ)": -0.17, "rev-vdW-DF2": -0.21, "RPBE": -0.21, "ωB97M-V": -0.18}, "agreement": "The slab's 4 methods with dispersion agree on the sign, and span 0.04 eV, or 22% of r²SCAN+rVV10's value. RPBE, without dispersion, has the same sign as r²SCAN+rVV10."}, {"quantity": "segregation energy to the third atomic layer", "definition": "As for the value before, at this site.", "eV": {"r²SCAN+rVV10": -0.15, "HSE06-D3(BJ)": -0.15, "rev-vdW-DF2": -0.14, "RPBE": -0.14, "ωB97M-V": -0.15}, "agreement": "The slab's 4 methods with dispersion agree on the sign, and span 0.01 eV, or 7% of r²SCAN+rVV10's value. RPBE, without dispersion, has the same sign as r²SCAN+rVV10."}, {"quantity": "segregation energy to the fifth atomic layer", "definition": "As for the value before, at this site.", "eV": {"r²SCAN+rVV10": -0.01, "HSE06-D3(BJ)": -0.01, "rev-vdW-DF2": -0.02, "RPBE": -0.01, "ωB97M-V": -0.01}, "agreement": "The slab's 4 methods with dispersion agree on the sign, and span 0.01 eV."}, {"quantity": "segregation energy to the seventh atomic layer", "definition": "As for the value before, at this site.", "eV": {"r²SCAN+rVV10": -0.03, "HSE06-D3(BJ)": -0.04, "rev-vdW-DF2": -0.03, "RPBE": -0.03, "ωB97M-V": -0.04}, "agreement": "The slab's 4 methods with dispersion agree on the sign, and span 0.01 eV."}], "states": {"about": "All of these are r²SCAN+rVV10's, unless a key names another method. An atom's number is its place in the cell, and a bonded neighbour is any atom within about 1.3 times the sum of the covalent radii, which at a saddle can be a mere contact. Bader's charges are left out where their basins were doubtful, and on a slab with covalent bonds between like atoms, where their signs can mislead. Löwdin's are on another scale, and are too positive by the electrons that their orbitals miss, as their mean shows. A slab's gap and edges are those of the whole thin slab at its k-points, surface states and underside included, so they aren't the material's own. Those points omit Γ, so they can overstate even the slab's gap, and serve only to compare states. The dipole is the whole cell's, and is positive where its positive end is on top.", "each": [{"state": "As in the top atomic layer (a covered site)", "formula": "In₅₆AsP₆₃H₁₆", "forms_relaxed_by_dft": 1, "bonded_neighbours_Å": {"As4": "H135 1.51, P5 2.36, In12 2.71, In14 2.71"}, "loewdin_charges_e": {"As4": 0.07, "mean of all atoms": 0.03}, "gap_eV": {"r²SCAN+rVV10": 1.46, "HSE06-D3(BJ)": 1.88}, "band_edges_from_the_vacuum_eV": {"r²SCAN+rVV10": {"highest_filled": -5.06, "lowest_empty": -3.6}, "HSE06-D3(BJ)": {"highest_filled": -5.3, "lowest_empty": -3.42}}, "dipole_e_Å": -0.22, "positions_Å": "As4 6.68 5.19 27.27; P5 5.02 6.84 27.62; In12 5.65 3.01 26.04; In14 8.86 6.22 26.04; H135 6.99 4.87 28.71"}, {"state": "As in the top atomic layer (a threefold site next to one anion)", "formula": "In₅₆AsP₆₃H₁₆", "forms_relaxed_by_dft": 1, "bonded_neighbours_Å": {"As5": "P4 2.37, In16 2.65, In13 2.65"}, "loewdin_charges_e": {"As5": -0.16, "mean of all atoms": 0.03}, "gap_eV": {"r²SCAN+rVV10": 1.49, "HSE06-D3(BJ)": 1.9}, "band_edges_from_the_vacuum_eV": {"r²SCAN+rVV10": {"highest_filled": -5.03, "lowest_empty": -3.54}, "HSE06-D3(BJ)": {"highest_filled": -5.26, "lowest_empty": -3.36}}, "dipole_e_Å": -0.18, "positions_Å": "P4 6.72 5.15 27.22; As5 5.08 6.79 27.71; In13 3.23 5.86 26.05; In16 6.01 8.63 26.05"}, {"state": "As in the third atomic layer", "formula": "In₅₆AsP₆₃H₁₆", "forms_relaxed_by_dft": 2, "bonded_neighbours_Å": {"As18": "In10 2.66, In12 2.66, In26 2.67, In28 2.67"}, "loewdin_charges_e": {"As18": -0.24, "mean of all atoms": 0.03}, "gap_eV": {"r²SCAN+rVV10": 1.49, "HSE06-D3(BJ)": 1.91}, "band_edges_from_the_vacuum_eV": {"r²SCAN+rVV10": {"highest_filled": -5.07, "lowest_empty": -3.58}, "HSE06-D3(BJ)": {"highest_filled": -5.31, "lowest_empty": -3.4}}, "dipole_e_Å": -0.2, "positions_Å": "In10 9.17 -0.06 26.10; In12 5.63 3.10 26.10; As18 7.40 1.52 24.90; In26 5.92 0.01 23.28; In28 8.89 3.03 23.28"}, {"state": "As in the fifth atomic layer", "formula": "In₅₆AsP₆₃H₁₆", "forms_relaxed_by_dft": 2, "bonded_neighbours_Å": {"As37": "In30 2.60, In45 2.61, In48 2.61, In31 2.65"}, "loewdin_charges_e": {"As37": -0.26, "mean of all atoms": 0.03}, "gap_eV": {"r²SCAN+rVV10": 1.49, "HSE06-D3(BJ)": 1.91}, "band_edges_from_the_vacuum_eV": {"r²SCAN+rVV10": {"highest_filled": -5.08, "lowest_empty": -3.58}, "HSE06-D3(BJ)": {"highest_filled": -5.31, "lowest_empty": -3.41}}, "dipole_e_Å": -0.2, "positions_Å": "In30 5.98 5.89 22.95; In31 2.94 8.93 23.36; As37 4.38 7.49 21.67; In45 2.91 5.95 20.15; In48 5.92 8.95 20.15"}, {"state": "As in the seventh atomic layer", "formula": "In₅₆AsP₆₃H₁₆", "forms_relaxed_by_dft": 2, "bonded_neighbours_Å": {"As51": "In59 2.62, In62 2.62, In44 2.63, In45 2.63"}, "loewdin_charges_e": {"As51": -0.26, "mean of all atoms": 0.03}, "gap_eV": {"r²SCAN+rVV10": 1.5, "HSE06-D3(BJ)": 1.92}, "band_edges_from_the_vacuum_eV": {"r²SCAN+rVV10": {"highest_filled": -5.08, "lowest_empty": -3.57}, "HSE06-D3(BJ)": {"highest_filled": -5.32, "lowest_empty": -3.39}}, "dipole_e_Å": -0.2, "positions_Å": "In44 6.01 2.90 20.23; In45 2.91 6.02 20.23; As51 4.46 4.46 18.79; In59 2.96 2.96 17.26; In62 5.96 5.96 17.25"}, {"state": "As in the ninth atomic layer", "formula": "In₅₆AsP₆₃H₁₆", "forms_relaxed_by_dft": 2, "bonded_neighbours_Å": {"As68": "In60 2.60, In78 2.61, In76 2.61, In62 2.62"}, "loewdin_charges_e": {"As68": -0.26, "mean of all atoms": 0.03}, "gap_eV": {"r²SCAN+rVV10": 1.5, "HSE06-D3(BJ)": 1.92}, "band_edges_from_the_vacuum_eV": {"r²SCAN+rVV10": {"highest_filled": -5.08, "lowest_empty": -3.58}, "HSE06-D3(BJ)": {"highest_filled": -5.32, "lowest_empty": -3.4}}, "dipole_e_Å": -0.2, "positions_Å": "In60 8.91 2.96 17.23; In62 5.90 5.96 17.33; As68 7.39 4.48 15.77; In76 5.90 2.96 14.26; In78 8.89 5.99 14.26"}]}, "run_times": ["r²SCAN+rVV10 relaxation in our DFT code, with the learned potential PET-MAD choosing the steps, 10 runs (136 atoms): 133 to 558 s each on 16 vCPUs (AMD EPYC, AMD EPYC 9755, Intel Xeon).", "r²SCAN+rVV10 single point in our DFT code, with a search for lower electronic states, 10 runs (136 atoms): 206 to 480 s each on 16 vCPUs (AMD EPYC, Intel Xeon).", "rev-vdW-DF2 single point in our DFT code, with a search for lower electronic states, 6 runs (136 atoms): 148 to 384 s each on 16 vCPUs (AMD EPYC, AMD EPYC 9755).", "RPBE single point in our DFT code, with a search for lower electronic states, 6 runs (136 atoms): 192 to 375 s each on 16 vCPUs (AMD EPYC, AMD EPYC 9755, Intel Xeon).", "HSE06-D3(BJ) single point in our DFT code, with a search for lower electronic states, 6 runs (136 atoms): 1,258 to 1,963 s each on 32 vCPUs (AMD EPYC 9755, Intel Xeon).", "ωB97M-V single point in our DFT code, with a search for lower electronic states, 6 runs (136 atoms): 5,136 to 9,433 s each on 32 vCPUs (AMD EPYC 9755, Intel Xeon)."]}